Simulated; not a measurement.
{"formula": "MoSeS", "space_group": "R3m", "property": "vacancy", "of": {"defect": "Se vacancy", "charge": 0}, "method": {"name": "r²SCAN+rVV10 supercell, relaxed in a fixed cell", "program": "dft", "known_error": "In 25 pure metals the vacancy's energy was 0.3 eV from the measured one on average and up to 1.1 eV off, and five vacancies other than O's in compounds with a gap were 0.2 to 1.1 eV too low; no alloy or metallic compound was checked, and of magnetic compounds only two oxides, whose O vacancies were 0.3 and 0.9 eV too high."}, "notes": ["It is in a supercell of 75 atoms that repeats every 11.3 Å.", "In the compound the chemical potential of Se is at most its element's, and wherever it is lower, the vacancy costs less by as much.", "Only the neutral defect was calculated, though in a crystal with a gap a charged one may cost less."], "caution": "The crystal's structure or ground state is in some doubt; see the notes after the results.", "structure": {"cell": {"a": 3.24, "c": 19.014}, "sites": [["Mo", "3a", 0, 0, 0], ["Se", "3a", 0, 0, 0.4223], ["S", "3a", 0, 0, 0.2534]], "relaxed_in": "r²SCAN+rVV10", "starting_structure": "a calculated one from the Open Quantum Materials Database"}, "values": {"formation_energy_with_its_atom_put_in_its_element_eV": 2.74, "the_same_with_no_atom_moved_eV": 3.04, "element_as": "trigonal Se (space group P3_121)", "change_of_net_moment_muB": 0.0}, "ground_state": {"method": "r²SCAN+rVV10", "program": "dft", "energy_above_hull_meV_per_atom": 7, "magnetic_order": "none"}, "notes_on_the_results": {"notes": ["Relaxing moves the nearest atoms: 3 Mo by 0.01 Å inwards.", "The crystal's gap in r²SCAN+rVV10 is 0.93 eV, and the vacancy leaves 4.0 empty states in it, about 0.6 eV above the valence band. Its filled levels lie in the valence band or near it, so any electrons that it frees lie that low, which doesn't rule out a deep donor.", "A learned potential (PET-OMat) gave DFT its first guess, and found no other low minimum by pushing the atoms around this vacancy.", "The remaining notes are on the crystal's structure and ground state.", "At its size, the gap in r²SCAN+rVV10 is typically 20 to 40% too narrow, by our tests, and can be under half the real one."]}, "run_times": {"this_property": ["The learned potential PET-OMat, relaxations of a supercell with a vacancy (74 atoms, 1 defect position): 32 s on 16 vCPUs (Intel Xeon).", "r²SCAN+rVV10 relaxation in a fixed cell, 2 runs (2×2×2 k-mesh): 48 s (75 atoms, 4 steps) and 54 s (74 atoms, 6 steps) on 16 vCPUs (AMD EPYC).", "r²SCAN+rVV10 single point, 4 runs (74 atoms): from 19 s (2×2×2 k-mesh) to 58 s (32 k-points) on 16 vCPUs (AMD EPYC), summing to 2.9 min.", "r²SCAN+rVV10 single point, 2 runs (3 atoms): 6 s (200 k-points) and 8 s (800 k-points) on 4 vCPUs (AMD EPYC).", "Together these used 83 vCPU-minutes.", "Its runs, timed or not, include those on the perfect crystal, but not any shared ones behind its element's energy."]}}